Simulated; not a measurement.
{"formula": "KY(TeO3)2", "space_group": "Pnma", "property": "the band gap in LAK, TASK, mTASK or HLE17, semilocal stand-ins for a hybrid", "method": {"name": "a meta-GGA made for gaps, starting from the crystal as relaxed in r²SCAN", "program": "VASP 6.6.1", "settings": {"functional": "TASK"}, "run_in": "TASK", "in_general": "Each meta-GGA is self-consistent on the ground state's structure and magnetic order, without spin–orbit coupling. Against measured gaps, our mean signed errors for s–p semiconductors and for insulators over 4.5 eV were: TASK +0.1 and −0.5 eV, mTASK +0.4 and +0.5, LAK −0.2 and −2.4, HLE17 −0.3 and −1.7, and r²SCAN −0.6 and −2.5. All were low for oxides with empty d shells, and TASK averaged −0.7 in oxides and fluorides. VASP gives the levels, and our own scripts find the band edges. Any check in GPAW calls Libxc through a wrapper of our own for LAK and HLE17, and makes some of its PAW files afresh."}, "structure": {"cell": {"a": 13.617, "b": 6.013, "c": 8.601}, "sites": [["K", "4c", 0.1277, 0.25, 0.002], ["Y", "4c", 0.4086, 0.25, 0.7882], ["Te", "4c", 0.1975, 0.25, 0.5055], ["Te", "4c", 0.4205, 0.25, 0.2205], ["O", "4c", 0.3318, 0.25, 0.5534], ["O", "4c", 0.4791, 0.25, 0.0242], ["O", "8d", 0.0099, 0.5135, 0.8065], ["O", "8d", 0.2012, 0.0106, 0.368]], "relaxed_in": "r²SCAN", "starting_structure": "a measured one from the Crystallography Open Database"}, "values": {"band_gap_in_TASK_in_eV": 4.18, "excess_of_the_least_direct_gap_over_the_band_gap_in_TASK_in_eV": 0}, "notes_on_the_results": {"notes": ["Band gap in TASK, by VASP, on the structure that r²SCAN gave: 4.18 eV, direct, at Γ.", "Band gap in r²SCAN itself, by our DFT code in the ground state: 3.45 eV, direct, at Γ."]}, "run_times": {"this_calculation": ["VASP, TASK ground state and band-edge search (40 atoms, 18 k-points): 48 min on 16 vCPUs (AMD EPYC)."]}}